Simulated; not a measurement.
{"step": "SiIN(C(CH3)(NCH3))(CH3)* → SiN(C(CH3)(NCH3))(CH3)* + I*", "face": "CsCl-type RuSi(110)", "about": "Part of a network of reactions for the thermal atomic layer deposition of RuSi on itself. The slab was cut from the crystal at rev-vdW-DF2's lattice (a = 2.931 Å), and is 6.3 Å thick, with its lowest 50% of atoms held and Ru and Si outermost. In rev-vdW-DF2 it had the lowest surface energy of 8 endings of 5 low-index faces that aren't polar, each in its smallest cell, at chemical potentials midway between those of the film's equilibria with its two neighbouring solids. In rev-vdW-DF2's tests of this slab with Cl, CO and an adatom, a finer k-mesh than the energies' moved an energy of adsorption by up to 0.03 eV (1.5%), a wider cell (where the site was the same) by 0.02 eV (1.1%), and more held layers by 0.04 eV (2.2%), where the percentages are of those energies' mean size. The film is taken to be this form of the crystal, though it may grow in another, or be amorphous.", "method": "Plane-wave PAW DFT in our DFT code. rev-vdW-DF2 made the structures and vibrations, from starts that learned potentials proposed, and r²SCAN+rVV10, optB88-vdW and RPBE are single points on those structures. optB88-vdW is close kin to rev-vdW-DF2, so their agreement shows little, and RPBE has no dispersion, so it binds large fragments too weakly. A star marks what is adsorbed. Each fragment is alone in its cell on a clean face, where a film that grows is crowded and rough. Energies are electronic, with no zero-point energy unless they say so. The slab is Ru32Si32, with its lowest 32 atoms held, in a cell of 0.97 nm² by 25 Å, with a dipole correction. Its k-mesh is 2×2 shifted for structures and 3×3 for energies, which are extrapolated from a Gaussian smearing of 0.2 eV. Each energy had a search for lower electronic states. rev-vdW-DF2's also tested for a magnet, and the other methods have spin only where it found one. Wavenumbers are with the slab held still, so by the reduced mass the stretch of a bond to one of its atoms is too low, by up to about half where that atom is much the lighter. Reactants and products are each at their lowest found, and apart, from runs that aren't among those timed here. Atoms count as bonded within 1.22 times the sum of their covalent radii plus 0.1 Å, and hollows of different stacking aren't told apart.", "search": "The learned potential PET-MAD began 18 scans and 40 guesses with the bonds half made, and refined the lowest, which it also tried at 24 other places. Another learned potential climbed from 32 copies of the lowest tops. DFT tried 4 of the lowest paths, and a lower one may exist. Moves between sites and conformers are taken to be faster than the step. One calculator jumped between all these structures, which is the likely cause of any warning on its trajectory's energy.", "known_errors": ["Against 15 barriers of small molecules on Ru, Rh, Ir and NiAl, derived from measurements (three are those of functionals that match molecular beams, one of them RPBE), the mean absolute error was 0.41 eV (46% of the mean size) in rev-vdW-DF2, 0.50 (55%) in r²SCAN+rVV10, 0.35 (39%) in optB88-vdW and 0.16 (18%) in RPBE. On average rev-vdW-DF2 put the 7 from the gas 0.56 eV (77%) too low, the 5 splittings on the surface 0.29 eV (31%) too low and the 3 recombinations 0.28 eV (22%) too high. In rev-vdW-DF2, 29 differences between them of over 0.2 eV (0.87 on average) were 58% off, and 86% had the right sign. So rev-vdW-DF2 missed our pass mark (0.2 eV and 25%, with differences under 50% off and 85% right in sign). RPBE met it. Trends between faces are barely tested. No measured case had a halogen, a precursor or a large ligand, or was on Mo or a silicide.", "A random 162 steps were searched again on PET-MAD alone, about three times as hard and from another seed. In rev-vdW-DF2 its top was over 0.1 eV lower (about 14% of a typical barrier) in 24, and that much higher in 11. Only 10 of the lower ones were converged saddles that lead to the products, and those were at most 0.5 eV lower.", "As a test of the program alone, VASP made r²SCAN+rVV10 single points on the same structures for 1099 steps of smaller fragments without spin. Its barriers differed from our DFT code's by a mean 0.004 eV (0.6% of their mean size), and by at most 0.03."], "outcome": "The top is a saddle that was converged on DFT's forces, with a negative curvature along its mode. DFT relaxations from its two sides gave the structures before and after it. Those could stop at 0.05 eV/Å, so either may be a shelf and no true minimum.", "top_above_the_reactants_eV": {"rev-vdW-DF2": 0.39, "r²SCAN+rVV10": 0.41, "optB88-vdW": 0.41, "RPBE": 0.4, "range": "0.02 eV, 5% of their mean size (0.02 eV without RPBE)"}, "reaction_energy_eV": {"rev-vdW-DF2": 0.11, "r²SCAN+rVV10": 0.13, "optB88-vdW": 0.22, "RPBE": 0.24, "range": "0.13 eV, 74% of their mean size (0.11 eV without RPBE)", "signs": "agree"}, "rates": {"about": "By transition-state theory, at kT/h over the highest in free energy of the top and the two sides, with no tunnelling, diffusion or count of equivalent paths. Where two fragments meet, a constant is per site, and is to be multiplied by both coverages. The adsorbate's atoms vibrate harmonically on a rigid slab, with imaginary modes and those under 50 cm⁻¹ raised to that, which understates the entropy of what is loosely bound.", "°C": [200, 300, 400], "forward": {"rev-vdW-DF2_zero_point_change_to_the_top_eV": -0.01, "rev-vdW-DF2_prefactor_over_the_top_at_300_°C_per_s": "2.2e+12", "log10_rate_constant_per_s": {"rev-vdW-DF2": [8.3, 9.0, 9.5], "r²SCAN+rVV10": [8.1, 8.9, 9.4], "optB88-vdW": [8.1, 8.9, 9.4], "RPBE": [8.2, 8.9, 9.4], "range": [0.2, 0.1, 0.1], "range_without_RPBE": [0.2, 0.1, 0.1]}}, "backward": {"rev-vdW-DF2_zero_point_change_to_the_top_eV": 0.0, "rev-vdW-DF2_prefactor_over_the_top_at_300_°C_per_s": "1.5e+12", "log10_rate_constant_per_s": {"rev-vdW-DF2": [9.2, 9.7, 10.1], "r²SCAN+rVV10": [9.2, 9.7, 10.1], "optB88-vdW": [10.2, 10.5, 10.8], "RPBE": [10.4, 10.7, 11.0], "range": [1.2, 1.0, 0.9], "range_without_RPBE": [1.0, 0.8, 0.7]}}}, "in_rev-vdW-DF2": {"apart": {"SiIN(C(CH3)(NCH3))(CH3)*": "N to 1 Si; Si to 2 Ru and 1 Si", "SiN(C(CH3)(NCH3))(CH3)*": "N to 1 Si; Si to 2 Ru and 1 Si", "I*": "I to 2 Ru"}, "along_the_path": {"before": {"eV_against_the_top_on_the_structures_mesh": -0.37, "parting_Si16–I17_Å": 2.57, "bonded": "N to 1 Si; Si to 2 Ru and 1 Si"}, "top": {"eV_against_the_top_on_the_structures_mesh": 0.0, "parting_Si16–I17_Å": 2.91, "bonded": "N to 1 Si; Si to 2 Ru and 2 Si"}, "after": {"eV_against_the_top_on_the_structures_mesh": -0.4, "parting_Si16–I17_Å": 4.94, "bonded": "N to 1 Si; Si to 2 Ru and 1 Si; I to 2 Ru"}}, "at_the_top": {"bonds_to_the_slab_Å": {"N5–Si(s)": [1.93], "Si16–Ru(s)": [2.27, 2.39], "Si16–Si(s)": [2.83, 2.9]}, "own_bonds_Å": {"C1–N5": 1.47, "N5–C6": 1.33, "C6–C7": 1.51, "C6–N11": 1.37, "N11–C12": 1.48, "N11–Si16": 1.81, "Si16–I17": 2.91}, "bader_charge_e": -0.07, "bader_charges_e": {"C1": 0.3, "N5": -1.33, "C6": 1.01, "C7": 0.02, "N11": -1.4, "C12": 0.31, "Si16": 1.2, "I17": -0.43}, "work_function_eV": {"clean": 5.14, "with_it": 3.51}, "d_band_centre_of_the_bonded_atoms_when_clean_eV": -1.33, "largest_move_of_a_slab_atom_Å": 0.77, "wavenumbers_cm-1": "41i 39 42 59 76 95 105 140 150 199 213 236 241 267 304 336 374 447 482 519 570 663 841 958 1003 1023 1077 1093 1100 1119 1148 1328 1353 1375 1407 1412 1426 1432 1446 1449 1465 1495 2910 2922 2949 2972 2989 3010 3016 3034 3074", "structure_Å": "C1 0.00 0.00 3.19; H2 0.06 -0.71 2.36; H3 0.83 -0.23 3.88; H4 -0.96 -0.16 3.70; N5 0.10 1.36 2.65; C6 0.27 2.36 3.51; C7 0.35 2.04 4.98; H8 0.12 2.92 5.59; H9 -0.36 1.25 5.25; H10 1.36 1.69 5.25; N11 0.41 3.67 3.15; C12 0.99 4.61 4.13; H13 0.26 4.92 4.90; H14 1.88 4.19 4.60; H15 1.29 5.51 3.57; Si16 -0.31 4.52 1.72; I17 -2.75 5.54 2.92; Si(s) 0.08 1.35 0.72; Si(s) -1.78 6.04 -0.15; Si(s) 1.67 3.42 -0.09; Ru(s) -0.91 3.41 -0.17; Ru(s) 0.71 5.83 0.00"}}, "notes_on_the_results": {"doubts": ["The top moves an atom of the slab by 0.77 Å, so it doesn't simply lie on the face as that was cut."]}, "run_times": ["a search for a fragment's poses with the learned potential PET-MAD (81 atoms): 778 s on 16 vCPUs (AMD EPYC).", "a search for a step's saddles with the learned potential PET-MAD (81 atoms): 766 s on 16 vCPUs (AMD EPYC).", "rev-vdW-DF2 search for a saddle and its ends in our DFT code, with the learned potential PET-MAD choosing the steps, 2 runs (81 atoms): 634 to 683 s each on 16 vCPUs (AMD EPYC, Intel Xeon).", "rev-vdW-DF2 relaxation of a slab in our DFT code (64 atoms): 22 s on 16 vCPUs (AMD EPYC).", "rev-vdW-DF2 single point on a slab in our DFT code, with a search for lower electronic states, 3 runs (64 to 81 atoms): 13 to 547 s each on 16 vCPUs (AMD EPYC, Intel Xeon).", "r²SCAN+rVV10 single point on a slab in our DFT code, with a search for lower electronic states, 2 runs (64 to 81 atoms): 79 to 140 s each on 16 vCPUs (AMD EPYC).", "optB88-vdW single point on a slab in our DFT code, with a search for lower electronic states, 2 runs (64 to 81 atoms): 22 to 55 s each on 16 vCPUs (AMD EPYC, Intel Xeon).", "RPBE single point on a slab in our DFT code, with a search for lower electronic states, 2 runs (64 to 81 atoms): 19 to 33 s each on 16 vCPUs (AMD EPYC).", "searches for saddles and their ends with a learned potential, and not DFT (81 atoms): 26 s on one shared H100.", "rev-vdW-DF2 force constants of an adsorbate by finite differences in our DFT code, 3 runs (81 atoms): 394 to 491 s each on 16 vCPUs (AMD EPYC, Intel Xeon)."]}